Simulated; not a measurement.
{"formula": "Hf4RhIr3", "space_group": "I4/mmm", "property": "relaxed structure and formation energy", "method": {"name": "r²SCAN", "program": "dft", "known_error": "On alloys and other crystals with few anions or none in our tests, it missed measured formation enthalpies by 0.05 eV per atom and volumes by 1.5% on average. Its competing phases and elements may have used any of our builds. Put on one zero, their energies agreed within 0.13 meV per atom in nine of ten, but about one magnetic run in fifty ended in another state."}, "notes": ["A learned potential took the relaxation's first steps, and DFT finished it. No distortion of lower symmetry was looked for, except any that an order of spins or orbitals brings, so the crystal may be unstable against one.", "The values with spin–orbit coupling rest on a further run, with no atom moved. All the others leave it out.", "The hull is built from a list of measured and predicted phases of these elements, in the same method. Most of those were relaxed by a learned potential and then loosely by DFT, which in a few left the potential's cell as it was.", "In our tests the cohesive energies of 22 transition metals missed by 0.4 eV per atom on average, and a compound carries its elements' errors in proportion.", "The states at the Fermi level are averaged over about 0.1 eV.", "A label such as Ir1 counts that element's sites, in the structure's order.", "The formation energy is relative to hcp Hf, fcc Rh and fcc Ir.", "Our list of phases has no other structure of this formula, so none was compared."], "structure": {"cell": {"a": 4.551, "c": 13.527}, "sites": [["Hf", "8g", 0, 0.5, 0.1245], ["Rh", "2a", 0, 0, 0], ["Ir", "2b", 0, 0, 0.5], ["Ir", "4e", 0, 0, 0.2337]], "relaxed_in": "r²SCAN", "before_relaxation": {"source": "a calculated one from the Alexandria database", "space_group": "I4/mmm", "cell": {"a": 4.571, "c": 13.561}, "sites": [["Hf", "8g", 0, 0.5, 0.1246], ["Rh", "2a", 0, 0, 0], ["Ir", "2b", 0, 0, 0.5], ["Ir", "4e", 0, 0, 0.2368]]}}, "values": {"formation_energy_eV_per_atom": -0.952, "energy_above_hull_meV_per_atom": 88, "cohesive_energy_eV_per_atom": 7.48, "band_gap_eV": 0.0, "states_at_fermi_level_per_eV_per_atom": 0.62, "unenhanced_sommerfeld_coefficient_mJ_per_K2_per_mol_of_atoms": 1.47, "density_g_per_cm3": 16.52, "volume_Å3_per_atom": 17.51, "magnetic_order": "none", "formation_energy_with_spin_orbit_eV_per_atom": -0.955, "band_gap_with_spin_orbit_eV": 0.0, "states_at_fermi_level_with_spin_orbit_per_eV_per_atom": 0.65, "dimensions_of_bonding": 3, "is_polar": false, "nearest_neighbours_Å": {"Hf–Ir": 2.71, "Hf–Rh": 2.83}, "neighbours": {"Hf": "6 Ir (2 at 2.71, 2 at 2.83 and 2 at 2.98 Å), 2 Rh at 2.83 Å and 6 Hf (4 at 3.22, 1 at 3.37 and 1 at 3.40 Å)", "Rh": "8 Hf at 2.83 Å and 6 Ir (2 at 3.16 and 4 at 3.22 Å)", "Ir1": "8 Hf at 2.83 Å and 4 Rh at 3.22 Å", "Ir2": "8 Hf (4 at 2.71 and 4 at 2.98 Å), 1 Rh at 3.16 Å and 4 Ir at 3.25 Å"}, "lowest_mixture_of_other_formulas": [{"formula": "Hf2RhIr", "space_group": "Cmcm", "share_of_atoms": 0.5, "formation_energy_eV_per_atom": -1.027, "structure_is_from": "OQMD"}, {"formula": "HfIr", "space_group": "Cmcm", "share_of_atoms": 0.5, "formation_energy_eV_per_atom": -1.053, "structure_is_by_analogy": true}], "energy_above_that_mixture_meV_per_atom": 88}, "notes_on_the_results": {"notes": ["No lower state came from starting with parallel or opposed spins."]}, "run_times": {"relaxation_and_ground_state": ["The learned potential PET-MAD, first guess at the structure, which DFT may not use (8 atoms): 10 s on 4 vCPUs (Intel Xeon).", "r²SCAN single point, 9 runs: from 8 s (8 atoms, 256 k-points, light settings) to 37 s (16 atoms, 128 k-points, spin-polarised, light settings) on 4 vCPUs, summing to 2.9 min.", "r²SCAN single point, 2 runs (16 atoms, spin-polarised, light settings): 10 s (128 k-points) and 31 s (144 k-points) on 16 vCPUs.", "r²SCAN relaxation (8 atoms, 256 k-points, 6 steps): 43 s on 4 vCPUs (Intel Xeon).", "r²SCAN single point with band energies (8 atoms, 288 k-points, bands at 153 k-points): 34 s on 4 vCPUs (Intel Xeon).", "r²SCAN single point with density of states (8 atoms, 147 k-points, 1,176-point k-mesh for the density of states): 22 s on 4 vCPUs (Intel Xeon).", "r²SCAN+SOC single point with density of states (8 atoms, 147 k-points, 1,176-point k-mesh for the density of states): 41 s on 16 vCPUs (Intel Xeon).", "Together these used 41 vCPU-minutes."]}}